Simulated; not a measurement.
{"material": "amorphous SiO₂/largely crystalline HfO₂ with an oxide layer of 75% Sc and 25% Bi", "family": "dipole layers between amorphous silica and largely crystalline hafnia", "design": {"dopant": "Bi", "codopant": "Sc", "share": 75}, "added_cations_1e14_per_cm2": {"Bi": 1.81, "Sc": 5.44}, "method": "Learned potentials made this structure. NEP89 quenched the two films, and PET-MAD relaxed them, and then, with every mass set to 25 u, melted the middle of the stack at 5000 K, held it at 3200 K for 4.5 ps, cooled it to 1400 K in 9 ps and then to 100 K, and relaxed it. r²SCAN at 500 eV (PAW, Γ point, dipole correction) then relaxed it for up to 12 steps, towards 0.12 eV/Å. Atoms tagged 0 stayed where the potentials put them, and those tagged 2 moved as one body. The undoped stacks' and crystalline oxides' values were calculated beforehand in the DFT code, with the same PAW files. A threshold shift is the vacuum step of a blank, which is the same stack with a layer of HfO₂, less this stack's.", "check_against_measurements": "This method missed its check: for six elements, differences between mean shifts were 0.32 V off, where 0.25 was allowed and predicting no change gives 0.44. That supports a large change's direction, and not its size. The other quantities are unchecked. No measured shift was compared for Bi. Measured with Sc alone, in other stacks: −0.05 V for a whole film of its oxide, with fixed charge taken out (Adachi et al., ECS Transactions 11(4), 157, 2007).", "limits": "There is no silicon channel, gate metal or fixed charge, and the layer was put at the interface by hand. The potentials have no explicit long-range electrostatics. PET-MAD's energies favour large dipoles more than r²SCAN's do, so it probably exaggerates differences between layers. The slab's free faces can set its gap. The melt's height is fixed by an assumed volume for each oxide, which the added thickness mostly repeats.", "note": "This is one small glass. Its step scatters from glass to glass by 0.6 to 1.2 V, depending on the layer, so only the mean of many is a prediction. A state's shares are as the DFT code divides it among the atoms, and another division would give other shares.", "zero_of_the_shifts": "The blank only adds HfO₂ to HfO₂, which should shift nothing, yet its vacuum step lies 0.26 ± 0.05 V from that of the stack with no layer, for an unknown cause. So the zero of these shifts is unsure by about that much, and those from the blank were mostly more negative than the measured ones.", "threshold_shift_of_all_cells_V": {"mean": -0.292, "standard_error": 0.066, "cells": 126, "mean_from_the_stack_with_no_layer": -0.022}, "r2SCAN": {"vacuum_step_hafnia_less_silica_eV": -0.886, "slab_gap_eV": 3.836, "highest_filled_state_shares": {"O": 0.96, "Si": 0.0, "Hf": 0.03, "Sc": 0.0, "Bi": 0.0}, "lowest_empty_state_shares": {"O": 0.39, "Si": 0.01, "Hf": 0.02, "Sc": 0.11, "Bi": 0.46}, "threshold_shift_V": -0.791, "largest_force_left_eV_per_angstrom": 0.609, "dopants": {"Bi": {"effective_coordination_number": 4.1, "oxygen_bond_angstrom": 2.228, "share_of_its_oxygens_on_Si": 0.62, "share_of_its_oxygens_on_Hf": 0.25}, "Sc": {"effective_coordination_number": 4.74, "oxygen_bond_angstrom": 2.074, "share_of_its_oxygens_on_Si": 0.59, "share_of_its_oxygens_on_Hf": 0.52}}, "Si_O_Si_bridges": 40, "oxygens_on_one_Si": 17, "O_O_bonds": 0}, "structure_from_the_learned_potentials": {"cell_angstrom": [10.5, 10.5, 29.0], "elements": "O O O O Si O O Si Si Si O O Si O O O O Si Si O O O O O Si Si O Si O O O O O Si Si Si O Si Si Si Si O O O O O O Si O O O O O O O O O O Si Si Si O O Si O O Si O O O Si O O O Hf O O Hf O O O Hf O O Hf O Hf Hf O O O O Hf Hf Hf O O O Hf Hf O O O O O O O Hf Hf Hf Hf O O Hf Hf O O O O Hf O O Hf Hf O Hf O Hf O O O Hf O O O O O O Hf O O O O O O Sc O Sc O Bi Sc O O Sc Bi O O O O O Sc O O Sc", "tags": "01001011111001110110111010011010100000000111001001101010000100000110111021211212122221222112111221122222221111111222111112112112121212122222121111111111111111111111", "positions_angstrom": [[6.782, 2.084, 7.497], [9.134, 5.786, 10.299], [2.41, 1.189, 8.295], [6.141, 0.869, 5.258], [1.683, 5.128, 12.247], [6.708, 7.78, 6.526], [5.062, 7.278, 12.333], [10.363, 1.957, 11.01], [10.408, 4.918, 9.796], [5.639, 6.403, 11.098], [7.677, 0.875, 14.391], [4.824, 8.987, 5.379], [7.979, 6.825, 6.944], [6.129, 0.018, 12.011], [4.054, 3.647, 10.015], [1.2, 5.397, 10.7], [10.348, 5.186, 8.18], [2.397, 0.481, 9.774], [8.479, 7.238, 9.895], [9.706, 1.882, 7.9], [1.335, 1.294, 10.728], [3.229, 4.436, 12.366], [6.954, 7.059, 10.448], [5.014, 4.557, 7.695], [5.205, 1.002, 11.119], [10.426, 5.354, 6.564], [1.465, 5.712, 6.112], [0.196, 1.921, 16.892], [2.059, 9.433, 9.383], [2.702, 5.34, 8.39], [10.225, 3.36, 10.22], [10.083, 3.88, 6.008], [9.729, 1.895, 12.504], [9.359, 0.531, 8.734], [7.016, 2.098, 5.885], [4.957, 0.007, 5.986], [5.346, 5.989, 5.436], [6.513, 0.741, 8.354], [1.21, 9.049, 8.018], [5.143, 7.518, 6.046], [9.977, 2.309, 6.354], [9.222, 8.332, 10.825], [0.806, 3.283, 16.052], [0.683, 4.112, 12.98], [9.336, 6.486, 6.069], [7.905, 10.429, 8.373], [3.776, 0.426, 10.625], [2.366, 6.455, 7.263], [0.948, 1.643, 6.019], [1.361, 9.125, 15.268], [6.084, 1.283, 9.798], [7.331, 5.355, 7.133], [10.033, 9.722, 13.499], [8.602, 1.874, 5.545], [4.97, 2.338, 12.024], [1.222, 7.476, 7.808], [6.362, 3.542, 5.484], [3.753, 7.246, 6.909], [2.174, 0.802, 6.699], [4.513, 3.813, 11.58], [5.979, 4.816, 6.414], [10.334, 9.829, 8.293], [5.356, 10.391, 7.584], [4.13, 4.898, 9.011], [1.809, 9.721, 6.67], [4.627, 6.208, 9.837], [8.313, 5.561, 15.805], [3.577, 0.885, 5.878], [9.317, 0.886, 10.31], [5.759, 4.862, 11.688], [0.06, 10.052, 15.063], [8.545, 7.534, 8.264], [7.673, 5.53, 21.916], [6.676, 4.058, 18.465], [2.422, 6.649, 22.212], [2.602, 6.855, 20.141], [0.818, 2.74, 18.353], [9.424, 1.398, 22.214], [7.655, 8.713, 13.146], [7.671, 8.056, 21.724], [6.674, 5.754, 16.048], [4.172, 4.066, 23.312], [4.163, 2.809, 21.729], [5.922, 8.022, 23.675], [2.421, 1.4, 22.214], [6.399, 9.185, 16.115], [5.924, 6.648, 22.207], [4.171, 9.315, 23.31], [2.424, 5.215, 23.742], [7.611, 0.172, 18.458], [4.051, 7.991, 18.035], [0.669, 8.056, 21.726], [7.705, 9.136, 19.703], [5.622, 7.464, 16.788], [4.048, 2.151, 19.338], [5.925, 5.214, 23.736], [0.67, 2.806, 21.731], [4.584, 5.561, 17.576], [3.959, 9.254, 19.619], [5.923, 1.398, 22.212], [9.423, 2.771, 23.684], [2.419, 8.023, 23.682], [5.922, 10.462, 23.739], [2.423, 10.464, 23.74], [4.171, 0.283, 21.92], [7.671, 2.806, 21.728], [6.012, 6.254, 20.077], [7.839, 5.582, 19.154], [7.72, 2.261, 18.971], [0.638, 0.365, 19.41], [4.148, 5.773, 19.495], [4.555, 4.244, 14.956], [5.844, 9.29, 20.158], [0.672, 9.311, 23.311], [7.673, 9.31, 23.309], [9.423, 10.461, 23.74], [4.069, 0.335, 18.562], [1.887, 9.27, 19.676], [4.26, 7.463, 15.311], [7.532, 0.453, 16.335], [9.416, 6.618, 20.099], [7.673, 0.281, 21.922], [2.066, 4.284, 17.366], [5.464, 3.846, 16.634], [9.421, 8.019, 23.678], [0.716, 7.512, 19.525], [2.32, 1.417, 20.166], [7.674, 4.064, 23.309], [5.952, 1.838, 20.01], [9.421, 5.213, 23.738], [0.135, 1.188, 15.189], [0.673, 4.063, 23.315], [9.462, 1.397, 20.085], [5.921, 2.774, 23.68], [6.453, 2.056, 16.904], [0.673, 0.28, 21.921], [0.674, 5.528, 21.922], [2.421, 2.773, 23.686], [9.424, 6.647, 22.209], [4.164, 8.058, 21.726], [8.916, 3.934, 19.594], [4.171, 5.532, 21.921], [8.869, 5.696, 17.356], [0.684, 7.741, 17.541], [9.296, 9.658, 16.068], [3.506, 5.768, 14.362], [9.053, 1.944, 17.162], [0.354, 3.878, 19.889], [9.816, 9.164, 19.413], [9.516, 7.692, 12.925], [8.285, 0.255, 12.722], [0.813, 0.493, 17.47], [1.952, 6.429, 13.142], [9.268, 7.874, 17.014], [5.616, 8.961, 13.528], [3.171, 4.091, 19.523], [1.031, 5.385, 18.722], [8.898, 6.982, 15.224], [3.776, 2.986, 17.412], [2.235, 5.822, 16.025], [2.337, 7.834, 16.382], [7.476, 7.697, 18.255], [8.69, 4.286, 14.932], [10.139, 3.093, 14.235]]}, "structure_after_r2SCAN": {"cell_angstrom": [10.5, 10.5, 29.0], "elements": "O O O O Si O O Si Si Si O O Si O O O O Si Si O O O O O Si Si O Si O O O O O Si Si Si O Si Si Si Si O O O O O O Si O O O O O O O O O O Si Si Si O O Si O O Si O O O Si O O O Hf O O Hf O O O Hf O O Hf O Hf Hf O O O O Hf Hf Hf O O O Hf Hf O O O O O O O Hf Hf Hf Hf O O Hf Hf O O O O Hf O O Hf Hf O Hf O Hf O O O Hf O O O O O O Hf O O O O O O Sc O Sc O Bi Sc O O Sc Bi O O O O O Sc O O Sc", "tags": "01001011111001110110111010011010100000000111001001101010000100000110111021211212122221222112111221122222221111111222111112112112121212122222121111111111111111111111", "positions_angstrom": [[6.782, 2.084, 7.497], [9.301, 5.938, 10.332], [2.41, 1.189, 8.295], [6.141, 0.869, 5.258], [1.888, 5.174, 12.246], [6.708, 7.78, 6.526], [5.252, 6.905, 12.492], [10.422, 2.01, 10.955], [10.515, 4.991, 9.81], [5.743, 6.236, 11.088], [7.781, 0.64, 14.051], [4.824, 8.987, 5.379], [7.979, 6.825, 6.944], [6.197, -0.164, 11.827], [4.048, 3.569, 9.925], [1.324, 5.464, 10.713], [10.348, 5.186, 8.18], [2.416, 0.452, 9.756], [8.49, 7.298, 9.876], [9.706, 1.882, 7.9], [1.369, 1.3, 10.681], [3.389, 4.37, 12.268], [7.0, 6.963, 10.426], [5.014, 4.557, 7.695], [5.238, 0.864, 11.072], [10.426, 5.354, 6.564], [1.465, 5.712, 6.112], [0.614, 1.662, 16.574], [2.054, 9.409, 9.377], [2.702, 5.34, 8.39], [10.312, 3.427, 10.191], [10.083, 3.88, 6.008], [9.817, 1.931, 12.428], [9.359, 0.531, 8.734], [7.016, 2.098, 5.885], [4.957, 0.007, 5.986], [5.346, 5.989, 5.436], [6.513, 0.741, 8.354], [1.21, 9.049, 8.018], [5.143, 7.518, 6.046], [9.977, 2.309, 6.354], [9.128, 8.506, 10.708], [1.214, 3.033, 15.772], [0.845, 4.213, 12.945], [9.336, 6.486, 6.069], [7.905, 10.429, 8.373], [3.796, 0.328, 10.578], [2.366, 6.455, 7.263], [0.948, 1.643, 6.019], [1.546, 8.96, 14.633], [6.076, 1.31, 9.771], [7.331, 5.355, 7.133], [10.142, 9.693, 13.092], [8.602, 1.874, 5.545], [4.968, 2.188, 11.98], [1.222, 7.476, 7.808], [6.362, 3.542, 5.484], [3.753, 7.246, 6.909], [2.174, 0.802, 6.699], [4.617, 3.654, 11.457], [5.979, 4.816, 6.414], [10.334, 9.829, 8.293], [5.356, 10.391, 7.584], [4.13, 4.898, 9.011], [1.809, 9.721, 6.67], [4.639, 6.161, 9.887], [8.712, 5.486, 15.551], [3.577, 0.885, 5.878], [9.334, 0.934, 10.29], [5.915, 4.638, 11.486], [0.291, 9.939, 14.608], [8.545, 7.534, 8.264], [8.175, 5.168, 21.484], [7.272, 3.858, 17.974], [2.923, 6.287, 21.781], [3.0, 6.436, 19.763], [1.29, 2.363, 18.062], [9.925, 1.035, 21.782], [7.77, 8.52, 12.998], [8.173, 7.694, 21.292], [7.097, 5.731, 15.748], [4.673, 3.703, 22.881], [4.665, 2.446, 21.298], [6.424, 7.659, 23.244], [2.923, 1.038, 21.782], [6.687, 8.99, 15.764], [6.425, 6.285, 21.776], [4.673, 8.952, 22.879], [2.926, 4.853, 23.311], [8.015, -0.073, 18.051], [4.771, 7.569, 18.151], [1.17, 7.693, 21.295], [8.175, 9.011, 19.385], [5.992, 7.263, 16.6], [4.558, 1.853, 18.809], [6.427, 4.851, 23.305], [1.172, 2.444, 21.3], [5.031, 5.281, 17.172], [4.453, 9.142, 19.349], [6.424, 1.036, 21.781], [9.924, 2.408, 23.253], [2.921, 7.66, 23.25], [6.424, 10.1, 23.308], [2.925, 10.102, 23.309], [4.673, -0.079, 21.489], [8.173, 2.443, 21.297], [6.513, 5.871, 19.7], [8.35, 5.329, 18.846], [8.207, 2.031, 18.568], [1.139, 0.034, 18.972], [4.63, 5.532, 19.1], [5.285, 4.069, 14.46], [6.35, 9.176, 19.93], [1.173, 8.949, 22.88], [8.174, 8.948, 22.878], [9.924, 10.098, 23.309], [4.654, 0.02, 18.043], [2.375, 8.916, 19.209], [4.552, 7.347, 15.135], [7.856, 0.221, 15.973], [10.011, 6.255, 19.689], [8.174, -0.081, 21.491], [2.609, 3.982, 16.941], [6.014, 3.654, 16.216], [9.923, 7.657, 23.247], [1.258, 7.161, 18.979], [2.917, 0.969, 19.715], [8.175, 3.702, 22.877], [6.414, 1.627, 19.559], [9.923, 4.851, 23.307], [0.442, 1.036, 14.839], [1.174, 3.7, 22.884], [9.899, 0.913, 19.672], [6.423, 2.411, 23.249], [6.866, 1.836, 16.588], [1.174, -0.083, 21.49], [1.176, 5.166, 21.491], [2.922, 2.41, 23.254], [9.926, 6.284, 21.778], [4.665, 7.696, 21.295], [9.435, 3.628, 19.24], [4.673, 5.17, 21.49], [9.326, 5.624, 17.063], [1.19, 7.407, 16.961], [9.6, 9.49, 15.668], [4.247, 5.594, 13.968], [9.473, 1.725, 16.829], [0.882, 3.673, 19.505], [10.282, 8.759, 18.756], [9.662, 7.634, 12.725], [8.366, 0.071, 12.339], [1.233, 0.196, 17.032], [2.332, 6.459, 13.119], [9.712, 7.809, 16.796], [5.801, 8.859, 13.584], [3.66, 3.781, 19.043], [1.516, 5.089, 18.214], [9.398, 6.834, 14.919], [4.314, 2.713, 16.897], [2.811, 5.348, 15.512], [2.383, 7.337, 15.369], [7.864, 7.548, 17.968], [8.921, 4.102, 14.803], [10.393, 2.983, 14.095]]}, "run_times": ["melt and quench of 2 cells with the learned potential PET-MAD, 64 runs (164 atoms): 3,296 to 5,388 s each on 4 vCPUs (AMD EPYC).", "r²SCAN relaxation, 126 runs (164 atoms): 92 to 1,962 s each on 16 vCPUs (AMD EPYC, Intel Xeon).", "HSE06 single point, 4 runs (164 atoms): 405 to 858 s each on 16 vCPUs (AMD EPYC, Intel Xeon)."]}